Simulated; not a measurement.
{"formula": "FeIn2SnO6", "space_group": "P1", "property": "band gap", "method": {"name": "HSE06, without phonons or spin–orbit coupling, but for the values that name the coupling", "program": "dft", "known_error": "In our tests on 44 magnetic insulators of 3d metals, HSE06 missed the measured gap, mostly an edge of absorption, by 0.7 eV on average, and was usually too wide."}, "notes": ["Those differ slightly, which adds to the error of any difference between the runs, and can by itself fail a check.", "Whether the gap is direct is judged in the zone of the magnetic cell, which is twice as large as the crystal's primitive cell and folds its bands.", "HSE06 can hold up moments and open a false gap in a compound that is really a metal, as many with one d electron or a mixed valence are.", "That is with the moments along c, and is only an estimate, since a magnet's band edges may be other states in the two methods.", "The remaining notes are on the crystal's structure and ground state.", "r²SCAN+U can choose the wrong magnetic order, or give one to a crystal that really has none."], "caution": "The crystal's structure or ground state is in some doubt; see the notes after the results.", "structure": {"cell": {"a": 5.393, "b": 5.43, "c": 5.7, "alpha": 91.18, "beta": 117.46, "gamma": 119.51}, "sites": [["Fe", "1a", 0, 0, 0], ["In", "1a", 0.4266, 0.2122, 0.6457], ["In", "1a", 0.4328, 0.714, 0.1537], ["Sn", "1a", 0.0103, 0.5049, 0.5211], ["O", "1a", 0.1948, 0.7901, 0.3282], ["O", "1a", 0.1985, 0.8964, 0.819], ["O", "1a", 0.4985, 0.6102, 0.8137], ["O", "1a", 0.5308, 0.4052, 0.3261], ["O", "1a", 0.9176, 0.1231, 0.3179], ["O", "1a", 0.918, 0.311, 0.8142]], "relaxed_in": "r²SCAN+U (U = 2.5 eV on Fe)", "starting_structure": "a calculated one from the Alexandria database"}, "values": {"band_gap_eV": 0.72, "gap_type": "indirect", "least_direct_gap_eV": 0.75, "band_gap_with_spin_orbit_eV": 0.72, "sizes_of_the_largest_moments_within_atomic_spheres_μB": {"Fe": 3.43}}, "ground_state": {"method": "r²SCAN+U", "program": "dft", "energy_above_hull_meV_per_atom": 27, "band_gap_eV": 0.29, "band_gap_with_spin_orbit_eV": 0.29, "magnetic_order": "antiferromagnetic"}, "notes_on_the_results": {"notes": ["Spin–orbit coupling doesn't change the gap in r²SCAN+U on this structure, and so is taken not to change HSE06's.", "The coupling changes the ground state's gap, and its direct gaps on average, by so little that the bands are taken not to be inverted by it.", "The remaining notes are on the crystal's structure and ground state.", "The lowest calculated mixture of competing phases rests on the fitted energy of Fe, with which that metal's compounds are usually off by 0.1 eV for each of its atoms, and seldom by over 0.3. Alloys and other metal-rich compounds of Fe are left out in r²SCAN+U, and one of them might lower the mixture."]}, "run_times": {"this_property": ["HSE06 single point with band energies, 2 runs (20 atoms, 36 k-points, bands at 7 k-points, spin-polarised): 2.8 to 3.1 min each on 16 vCPUs (AMD EPYC).", "PBEsol+U single point, 2 runs (20 atoms, 12 k-points, spin-polarised): 22 to 36 s each on 4 vCPUs (AMD EPYC).", "PBEsol+U search for the lowest filling of the orbitals (20 atoms, 12 k-points, spin-polarised, light settings): 69 s on 4 vCPUs (AMD EPYC).", "HSE06 single point with band energies (20 atoms, 36 k-points, bands at 7 k-points, spin-polarised): 16 min on 16 vCPUs (AMD EPYC).", "Together these used 6.1 vCPU-hours."]}}